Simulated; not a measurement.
{"formula": "MgIn2S4", "space_group": "Fd-3m", "property": "point defect", "of": {"defect": "In on S's site"}, "method": {"name": "DD-RSH-CAM supercell at one k-point, with the atoms held where r²SCAN left them after a search in PBEsol, and corrected for its size", "program": "VASP 6.6.1, with our DFT code for the band gap and the permittivities, and pydefect 0.10.1 for the correction"}, "notes": ["The remaining notes are on the crystal's structure and ground state.", "The gap in r²SCAN is typically 20 to 30% too narrow, by our tests."], "caution": "Some of these results are doubtful; see the notes after them.", "values": {"host_band_gap_eV": 3.33, "stable_charges": null, "transition_levels": [{"charges": "+3/+1", "above_valence_band_eV": 2.53, "below_conduction_band_eV": 0.8}, {"charges": "+1/-1", "above_valence_band_eV": 2.68, "below_conduction_band_eV": 0.65}, {"charges": "-1/-2", "above_valence_band_eV": 3.04, "below_conduction_band_eV": 0.29}, {"charges": "-2/-3", "above_valence_band_eV": 3.23, "below_conduction_band_eV": 0.09}]}, "structure": {"origin_choice": 2, "cell": {"a": 10.8}, "sites": [["Mg", "8a", 0.125, 0.125, 0.125], ["In", "16d", 0.5, 0.5, 0.5], ["S", "32e", 0.257, 0.257, 0.257]], "relaxed_in": "r²SCAN", "starting_structure": "a calculated one from the Materials Project"}, "ground_state": {"method": "r²SCAN", "program": "our DFT code", "energy_above_hull_meV_per_atom": 0, "magnetic_order": "none"}, "notes_on_the_results": {"notes": ["Charges from +3 to −3 were calculated, in a supercell of 56 atoms whose images lie 10.8 Å apart. There, at one mean-value k-point, away from Γ, VASP relaxed 24 defect structures with PBEsol, and then, with r²SCAN, the best at each charge that the defect held. A relaxation stops, often at its first step in the second functional, once it is predicted to gain under 4 meV more in the first or 8 meV in the second, and that gain is counted. One that runs out of steps may have up to 50 meV left. The size correction (after Kumagai and Oba) uses a static permittivity of 11.4.", "VASP then ran DD-RSH-CAM on seven of the defect's structures and on the perfect cell, with the atoms held. Those are the states that were stable in r²SCAN or might become so, and the hybrid hasn't tested any other charge. The valence-band top is the perfect cell's highest level, moved by r²SCAN's step from its k-point to the true top, and the gap of 3.3 eV is DD-RSH-CAM's by our DFT code. DD-RSH-CAM's share of exact exchange falls from 100% at short range to 18% at long range, which is the inverse of the crystal's electronic permittivity, and is half way between at 0.4 Å.", "The study in r²SCAN has these doubts. A separate search, for the crystal's doping limits, found this defect lower, with a formation energy at the valence-band top of −3.49 eV at a charge of +5. So which charges are stable isn't settled, nor is any level or energy that this undercuts. The hybrid ran only on its structures, so a level beside a charge of +5 isn't settled here either.", "As the Fermi level rises through the gap, the defect's charge seems to go from +3 to +1, then −1, then −2, then −3. (+3/+1) lies 2.53 eV above the valence-band top and 0.80 eV below the conduction-band bottom. It takes more than one electron at once (negative U), and there the charge +2 lies 0.13 eV higher. (+1/−1) lies 2.68 eV above the valence-band top and 0.65 eV below the conduction-band bottom. It takes more than one electron at once (negative U), and there the charge 0 lies 0.38 eV higher. (−1/−2) lies 3.04 eV above the valence-band top and 0.29 eV below the conduction-band bottom. (−2/−3) lies 3.23 eV above the valence-band top and 0.09 eV below the conduction-band bottom.", "Counting from the valence-band top, the study from r²SCAN's energies, in HSE06's gap of 2.7 eV, has (+3/+1) at 2.17 eV; (+1/−1) at 2.34 eV; (−1/−2) at 2.71 eV. That puts (+3/+1) 0.58 eV, (+1/−1) 0.41 eV and (−1/−2) 0.04 eV below HSE06's conduction-band bottom.", "At a charge of −3, it has 1 Mg at 2.65 Å and 3 In at 2.76 Å, where S had 1 Mg at 2.47 Å and 3 In at 2.63 Å, and lies 0.3 Å off the site. At a charge of −2, with one unpaired electron and 55% of the atoms' spin on three In, it has 1 Mg at 2.67 Å and 3 In at 2.75 to 2.86 Å, where S had 1 Mg at 2.47 Å and 3 In at 2.63 Å, and lies 0.3 Å off the site. At a charge of −1, it has 1 Mg at 2.68 Å and 3 In at 2.75 to 3.01 Å, where S had 1 Mg at 2.47 Å and 3 In at 2.63 Å, and lies 0.4 Å off the site. At a charge of +1, it has 4 S at 2.85 to 3.11 Å, 1 In at 3.00 Å and 2 Mg at 3.24 to 3.47 Å, where S had 1 Mg at 2.47 Å and 3 In at 2.63 Å (of which 2 In are now 3.57 to 4.63 Å away), and lies 1.7 Å off the site, and one Mg atom has moved 1.9 Å away from the defect's site. At a charge of +3, it has 3 S at 2.91 to 2.94 Å and 1 Mg at 3.21 Å, where S had 1 Mg at 2.47 Å and 3 In at 2.63 Å (of which 3 In are now 3.80 to 3.84 Å away), and lies 1.3 Å off the site, and one Mg atom has moved 2.1 Å away from the defect's site.", "That near the conduction-band bottom, and at so high a charge, (−1/−2) and (−2/−3) may not lie in the gap at all, given the error of the correction for the cell's size.", "No charge more positive than +3 was calculated, though it may reach one, so a level may be missing. Only the nearest neighbours are listed, so longer bonds may be left out.", "In r²SCAN another spin lay about as low at a charge of −1. The hybrid wasn't run with that spin, so such a charge may be more stable than it seems here.", "The charge −2 is stable by only 0.09 eV, which is within this method's error, so it may not be stable at all.", "The remaining notes are on the crystal's structure and ground state.", "Only estimates put some other structures of this formula higher, so one may still be lower. They rest partly on a stored DFT result in our DFT code's r²SCAN+rVV10, shifted by a fit to the scale of our DFT code's r²SCAN, and partly on a structure that a learned potential relaxed, and DFT didn't."], "on_the_method": {"known_error": "This sort of defect wasn't checked systematically, but donors' levels deeper than 0.1 eV were 0.4 eV from measured ones on average, and anion vacancies' 0.2 eV."}}, "run_times": {"this_property": ["Our DFT code, r²SCAN DFPT permittivity and Born charges with their ground state (14 atoms, 4×4×4 k-mesh, further k-points of its own for the field's response): 12 s on 16 vCPUs (AMD EPYC).", "Our DFT code, RPA@r²SCAN dielectric matrix at one q-point with its ground state (14 atoms, 1 k-point, 1,314 empty bands, 150 eV screening cutoff): 23 s on 16 vCPUs (Intel Xeon).", "Our DFT code, DD-RSH-CAM single point (14 atoms, 3×3×3 k-mesh): 14 s on 16 vCPUs (Intel Xeon 6975P-C).", "Our DFT code, DD-RSH-CAM's screened stand-in single point with band energies (14 atoms, 3×3×3 k-mesh, bands at 1 k-point): 25 s on 16 vCPUs (AMD EPYC).", "Our DFT code, r²SCAN single point (14 atoms, 3×3×3 k-mesh): 3 s on 4 vCPUs (Intel Xeon 6975P-C).", "Our DFT code, HSE06 single point with band energies (14 atoms, 3×3×3 k-mesh, bands at 1 k-point): 76 s on 16 vCPUs (AMD EPYC).", "Our DFT code, r²SCAN single point with band energies (14 atoms, 4×4×4 k-mesh, bands at 4 k-points): 6 s on 4 vCPUs (AMD EPYC).", "Our DFT code, r²SCAN DFPT Γ-point phonons, permittivity and Born charges with their ground state (14 atoms, 4×4×4 k-mesh, further k-points of its own for the field's response): 32 s on 16 vCPUs (AMD EPYC).", "pydefect, finite-size charge corrections, 34 runs: 2 to 3 s each on 4 vCPUs, summing to 88 s.", "Its runs, timed or not, include those on the perfect crystal, and the semilocal search for the defect's structures."]}}